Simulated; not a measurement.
{"formula": "ScFeGe", "space_group": "P-62m", "property": "Bader charges", "method": {"name": "r²SCAN, with Bader's analysis of the density", "program": "our DFT code", "known_error": "In our tests on over 100 crystals, our DFT code's and VASP's mean charges of an element differed by 0.01 e in the median, and by about 0.3 e at most, in perchlorates, where our DFT code's match a calculation with all the electrons."}, "notes": ["Sites are numbered by element in the order of the structure's list, and are given only where an element's atoms differ by 0.05 e or more.", "A Bader charge is not an oxidation state: in a salt it's usually smaller, and in an alloy it also counts how the atoms share the space.", "Our own script averages the atoms' charges, and gives any maximum of the density on a bond between two like atoms of a non-metal or metalloid to those atoms.", "Electrons between the atoms, as in an electride, count as an atom's unless the density has a maximum there.", "The remaining notes are on the crystal's structure and ground state.", "r²SCAN puts the magnetic metals Cr, Fe and Co too low in energy beside many of their compounds, so one that has been made can seem unstable, most of all where that element is among its competing phases.", "r²SCAN can give a metal moments that are too large, or that the real one lacks, and can choose the wrong order."], "caution": "The crystal's structure or ground state is in some doubt; see the notes after the results.", "values": {"mean_charges_e": {"Sc": 1.53, "Fe": -0.07, "Ge": -1.46}, "charges_of_unlike_sites_e": {"Ge1": -1.09, "Ge2": -1.64}, "mean_basin_volumes_Å3": {"Sc": 11.2, "Fe": 14.9, "Ge": 23.0}}, "structure": {"cell": {"a": 6.511, "c": 4.009}, "sites": [["Sc", "3f", 0.4221, 0, 0], ["Fe", "3g", 0.7786, 0, 0.5], ["Ge", "1a", 0, 0, 0], ["Ge", "2d", "1/3", "2/3", 0.5]], "relaxed_in": "r²SCAN", "starting_structure": "a calculated one from the Materials Project"}, "ground_state": {"method": "r²SCAN", "program": "our DFT code", "energy_above_hull_meV_per_atom": 23, "magnetic_order": "antiferromagnetic"}, "notes_on_the_results": {"notes": ["The remaining notes are on the crystal's structure and ground state.", "Learned potentials relaxed some other structures of this formula and put them higher, and DFT didn't calculate them, so one may still be lower.", "In its magnetic order, a distortion shifts atoms by up to 0.01 Å, which is averaged out in the structure that is given."]}, "run_times": {"this_property": ["Our DFT code, r²SCAN single point with Bader charges (18 atoms, 512 k-points, spin-polarised): 1.7 min on 16 vCPUs (AMD EPYC)."]}}